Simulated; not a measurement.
{"formula": "Rb2SeBr6", "space_group": "Fm-3m", "property": "electric field gradients and quadrupole couplings", "method": {"name": "r²SCAN+rVV10", "program": "dft", "known_error": "In our tests on 74 crystals, 83 quadrupole couplings of various elements lay typically 10% from the measured ones, and within 25% four times in five, though small ones can be far off."}, "notes": ["The gradients are for atoms at rest. Vzz is the tensor's principal value of largest size. A coupling is the size of eQVzz/h, for the isotope's tabulated quadrupole moment Q (Stone, IAEA, INDC(NDS)-0833, 2021).", "The remaining notes are on the crystal's structure and ground state.", "The gap of a halide in r²SCAN+rVV10 is typically 25 to 35% too narrow, by our tests."], "structure": {"cell": {"a": 10.466}, "sites": [["Rb", "8c", 0.25, 0.25, 0.25], ["Se", "4a", 0, 0, 0], ["Br", "24e", 0.2464, 0, 0]], "relaxed_in": "r²SCAN+rVV10", "starting_structure": "a calculated one from the Alexandria database"}, "values": {"sites": {"Rb": {"Vzz_1e21_V_per_m2": 0.0}, "Se": {"Vzz_1e21_V_per_m2": 0.0}, "Br": {"Vzz_1e21_V_per_m2": 47.0, "asymmetry": 0.0, "Vzz_axis": "along ⟨100⟩ (towards a neighbouring Se)", "isotope": "79Br", "quadrupole_coupling_size_MHz": 351, "highest_NQR_line_MHz": 175}}}, "ground_state": {"method": "r²SCAN+rVV10", "program": "dft", "energy_above_hull_meV_per_atom": 0, "magnetic_order": "none"}, "notes_on_the_results": {"notes": ["Among the atoms of Br, Vzz lies along 3 different directions.", "By Löwdin's projections, Br's p orbital along the axis of Vzz holds 1.49 electrons, and the two across it 1.95 each on average. These counts move charge from anions to cations, so they compare only between sites with like neighbours, and to about 0.03 electron. In our tests such counts followed large changes of a gradient, but not always those of about 10%."]}, "run_times": {"this_property": ["r²SCAN+rVV10 single point with electric field gradients (9 atoms, 5×5×5 k-mesh): 16 s on 4 vCPUs (Intel Xeon).", "r²SCAN+rVV10 single point (9 atoms, 5×5×5 k-mesh): 18 s on 4 vCPUs (Intel Xeon).", "Together these used 2.3 vCPU-minutes."]}}